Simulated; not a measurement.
{"material": "amorphous SiO₂/largely crystalline HfO₂ with an oxide layer of 75% Sn and 25% Ag", "family": "dipole layers between amorphous silica and largely crystalline hafnia", "design": {"dopant": "Sn", "codopant": "Ag", "share": 25}, "added_cations_1e14_per_cm2": {"Ag": 1.81, "Sn": 5.44}, "method": "Learned potentials made this structure. NEP89 quenched the two films, and PET-MAD relaxed them, and then, with every mass set to 25 u, melted the middle of the stack at 5000 K, held it at 3200 K for 4.5 ps, cooled it to 1400 K in 9 ps and then to 100 K, and relaxed it. r²SCAN at 500 eV (PAW, Γ point, dipole correction) then relaxed it for up to 12 steps, towards 0.12 eV/Å. Atoms tagged 0 stayed where the potentials put them, and those tagged 2 moved as one body. The undoped stacks' and crystalline oxides' values were calculated beforehand in the DFT code, with the same PAW files. A threshold shift is the vacuum step of a blank, which is the same stack with a layer of HfO₂, less this stack's.", "check_against_measurements": "This method missed its check: for six elements, differences between mean shifts were 0.32 V off, where 0.25 was allowed and predicting no change gives 0.44. That supports a large change's direction, and not its size. The other quantities are unchecked. No measured shift was compared for Ag. No measured shift was compared for Sn.", "limits": "There is no silicon channel, gate metal or fixed charge, and the layer was put at the interface by hand. The potentials have no explicit long-range electrostatics. PET-MAD's energies favour large dipoles more than r²SCAN's do, so it probably exaggerates differences between layers. The slab's free faces can set its gap. The melt's height is fixed by an assumed volume for each oxide, which the added thickness mostly repeats.", "note": "This is one small glass. Its step scatters from glass to glass by 0.6 to 1.2 V, depending on the layer, so only the mean of many is a prediction. A state's shares are as the DFT code divides it among the atoms, and another division would give other shares.", "zero_of_the_shifts": "The blank only adds HfO₂ to HfO₂, which should shift nothing, yet its vacuum step lies 0.26 ± 0.05 V from that of the stack with no layer, for an unknown cause. So the zero of these shifts is unsure by about that much, and those from the blank were mostly more negative than the measured ones. This layer's mean shift is negative from the blank and positive from the stack with no layer, so the calculation doesn't show which way it moves a threshold.", "threshold_shift_of_all_cells_V": {"mean": -0.268, "standard_error": 0.071, "cells": 116, "mean_from_the_stack_with_no_layer": 0.018}, "r2SCAN": {"vacuum_step_hafnia_less_silica_eV": -1.211, "slab_gap_eV": 2.029, "highest_filled_state_shares": {"Si": 0.0, "O": 0.4, "Hf": 0.02, "Sn": 0.01, "Ag": 0.57}, "lowest_empty_state_shares": {"Si": 0.02, "O": 0.58, "Hf": 0.06, "Sn": 0.29, "Ag": 0.05}, "threshold_shift_V": -0.056, "largest_force_left_eV_per_angstrom": 0.116, "dopants": {"Ag": {"effective_coordination_number": 4.38, "oxygen_bond_angstrom": 2.456, "share_of_its_oxygens_on_Si": 0.2, "share_of_its_oxygens_on_Hf": 0.8}, "Sn": {"effective_coordination_number": 4.91, "oxygen_bond_angstrom": 2.029, "share_of_its_oxygens_on_Si": 0.29, "share_of_its_oxygens_on_Hf": 0.62}}, "Si_O_Si_bridges": 42, "oxygens_on_one_Si": 12, "O_O_bonds": 0}, "structure_from_the_learned_potentials": {"cell_angstrom": [10.5, 10.5, 29.0], "elements": "Si O Si O O O O O O Si O O Si O O O Si O O O Si O O O Si O O O O O Si O Si Si Si Si Si Si O O O O O Si Si O O O Si O O Si O Si Si O O Si O Si O O O O Si O O O O O Si O O O O Hf O O O O Hf O O Hf O Hf Hf O O O O O Hf O Hf O Hf O Hf Hf Hf O Hf O Hf O Hf O Hf O O Hf O O Hf O Hf O O O O O O Hf Hf Hf Hf O O O O Hf O O O O O O O O O Hf O O Sn Ag O O O O Sn O Sn O O Sn O Sn Sn O O O Ag O O", "tags": "110101100111101110000000111110101111000111001001001010011001101110010001122221121222121211112112111212122211222112112211121112211222222211112212111111111111111111111", "positions_angstrom": [[8.927, 8.706, 15.728], [7.509, 0.822, 12.506], [9.562, 9.841, 6.399], [0.931, 9.314, 12.157], [8.583, 8.67, 5.791], [9.415, 7.574, 14.656], [1.225, 2.934, 9.677], [3.155, 3.699, 7.954], [9.185, 4.072, 5.694], [3.95, 6.73, 10.803], [3.503, 1.231, 9.06], [9.797, 0.728, 11.209], [6.764, 7.946, 9.539], [2.905, 9.26, 7.686], [3.911, 9.468, 10.116], [7.845, 8.099, 12.494], [2.896, 10.19, 9.069], [1.441, 1.63, 7.39], [7.373, 2.01, 5.873], [2.531, 6.176, 7.404], [7.741, 3.559, 6.325], [5.068, 5.57, 7.684], [2.299, 7.861, 5.463], [6.284, 1.317, 8.145], [1.859, 2.827, 11.168], [4.551, 6.361, 12.264], [10.246, 7.071, 11.516], [5.322, 7.284, 10.007], [5.402, 9.3, 12.332], [8.574, 0.166, 7.416], [5.285, 9.954, 10.858], [7.752, 3.458, 7.981], [4.407, 2.142, 10.12], [6.934, 2.56, 9.058], [8.631, 6.956, 11.613], [8.572, 1.697, 11.706], [7.122, 0.737, 6.889], [2.515, 6.272, 5.786], [0.587, 4.054, 7.409], [3.451, 3.04, 11.048], [1.974, 4.288, 14.728], [3.464, 5.558, 9.807], [2.121, 0.061, 5.485], [1.067, 1.28, 5.821], [1.139, 7.704, 12.06], [4.037, 5.784, 5.309], [10.129, 0.573, 5.486], [1.392, 10.216, 9.725], [3.575, 5.255, 8.238], [0.416, 9.106, 6.91], [9.856, 5.095, 14.29], [7.108, 8.424, 6.49], [2.48, 7.404, 11.201], [5.492, 5.781, 6.123], [1.964, 9.177, 6.36], [6.583, 9.494, 10.0], [5.521, 3.185, 9.561], [1.657, 3.068, 8.126], [7.347, 8.009, 8.049], [0.124, 6.521, 14.685], [7.998, 7.117, 10.147], [6.373, 9.893, 6.33], [8.254, 9.95, 14.99], [1.133, 3.84, 12.156], [0.794, 0.118, 11.196], [0.985, 2.749, 5.112], [1.237, 5.369, 5.238], [7.912, 2.291, 10.326], [6.233, 7.219, 5.857], [6.572, 4.59, 5.797], [0.334, 4.105, 5.809], [5.74, 8.499, 14.578], [9.349, 6.492, 18.27], [2.345, 8.115, 22.068], [0.582, 3.182, 23.883], [4.094, 7.002, 22.355], [5.839, 5.595, 21.869], [0.7, 6.647, 20.07], [2.284, 1.381, 18.01], [7.598, 0.375, 23.82], [5.873, 0.58, 19.705], [4.09, 3.186, 23.881], [0.588, 0.373, 23.826], [4.087, 1.751, 22.356], [4.236, 4.328, 19.355], [0.594, 6.999, 22.361], [5.788, 7.193, 16.123], [7.586, 3.185, 23.879], [4.184, 3.433, 16.337], [7.688, 8.033, 16.633], [7.452, 6.902, 20.296], [5.471, 1.021, 14.821], [9.336, 4.334, 23.456], [7.378, 3.516, 15.517], [5.919, 5.474, 19.797], [2.332, 0.338, 21.871], [7.934, 7.932, 18.69], [4.073, 6.754, 20.248], [9.235, 0.317, 19.667], [2.336, 4.334, 23.456], [3.834, 8.038, 18.644], [5.838, 2.866, 22.061], [0.536, 7.681, 18.128], [4.086, 5.626, 23.822], [0.584, 1.748, 22.354], [4.1, 8.434, 23.883], [2.23, 5.237, 19.788], [9.755, 3.832, 18.018], [5.839, 4.336, 23.45], [7.593, 8.434, 23.881], [5.844, 8.118, 22.06], [2.63, 5.145, 16.277], [0.594, 1.081, 20.229], [9.337, 5.594, 21.875], [9.499, 4.968, 19.649], [0.919, 6.463, 16.11], [9.347, 9.587, 23.452], [9.347, 8.116, 22.068], [6.763, 6.119, 14.527], [0.725, 4.068, 20.183], [4.283, 9.722, 19.633], [0.598, 8.431, 23.888], [10.185, 8.866, 16.718], [3.885, 2.694, 18.217], [6.625, 10.282, 13.891], [7.589, 1.75, 22.35], [5.846, 9.584, 23.451], [3.948, 1.664, 20.171], [2.082, 3.93, 17.857], [5.841, 0.342, 21.869], [7.585, 5.627, 23.828], [7.594, 7.002, 22.355], [4.09, 0.375, 23.825], [2.335, 2.862, 22.071], [9.342, 0.341, 21.865], [2.33, 5.59, 21.873], [7.237, 9.767, 19.082], [7.626, 1.506, 20.272], [7.511, 4.373, 19.607], [5.992, 3.678, 13.198], [0.588, 5.623, 23.833], [2.345, 9.584, 23.457], [9.667, 8.873, 19.299], [9.336, 2.869, 22.063], [0.414, 3.367, 13.923], [3.037, 8.124, 14.9], [9.653, 1.083, 17.946], [5.627, 1.734, 18.109], [4.356, 8.484, 16.815], [1.706, 1.316, 11.802], [7.781, 4.458, 13.753], [4.248, 6.04, 15.673], [0.522, 2.431, 17.435], [1.971, 9.011, 18.821], [1.277, 7.1, 13.605], [6.102, 7.28, 12.997], [2.432, 6.538, 18.1], [2.386, 0.267, 19.756], [5.531, 2.961, 14.959], [9.084, 2.87, 12.825], [0.258, 2.175, 15.468], [8.052, 5.539, 12.118], [7.717, 2.744, 17.641], [5.212, 1.052, 11.008], [5.898, 6.851, 18.224]]}, "structure_after_r2SCAN": {"cell_angstrom": [10.5, 10.5, 29.0], "elements": "Si O Si O O O O O O Si O O Si O O O Si O O O Si O O O Si O O O O O Si O Si Si Si Si Si Si O O O O O Si Si O O O Si O O Si O Si Si O O Si O Si O O O O Si O O O O O Si O O O O Hf O O O O Hf O O Hf O Hf Hf O O O O O Hf O Hf O Hf O Hf Hf Hf O Hf O Hf O Hf O Hf O O Hf O O Hf O Hf O O O O O O Hf Hf Hf Hf O O O O Hf O O O O O O O O O Hf O O Sn Ag O O O O Sn O Sn O O Sn O Sn Sn O O O Ag O O", "tags": "110101100111101110000000111110101111000111001001001010011001101110010001122221121222121211112112111212122211222112112211121112211222222211112212111111111111111111111", "positions_angstrom": [[9.084, 8.373, 15.737], [7.61, 0.602, 12.475], [9.562, 9.841, 6.399], [1.024, 9.216, 12.194], [8.583, 8.67, 5.791], [9.569, 7.286, 14.62], [1.246, 2.89, 9.674], [3.155, 3.699, 7.954], [9.185, 4.072, 5.694], [4.044, 6.643, 10.832], [3.559, 1.178, 9.085], [9.846, 0.56, 11.14], [6.85, 7.912, 9.566], [2.905, 9.26, 7.686], [4.004, 9.384, 10.09], [7.922, 7.969, 12.523], [2.969, 10.136, 9.087], [1.441, 1.63, 7.39], [7.373, 2.01, 5.873], [2.531, 6.176, 7.404], [7.741, 3.559, 6.325], [5.068, 5.57, 7.684], [2.299, 7.861, 5.463], [6.284, 1.317, 8.145], [1.879, 2.762, 11.16], [4.634, 6.178, 12.269], [10.35, 6.985, 11.53], [5.436, 7.201, 10.072], [5.464, 9.138, 12.349], [8.574, 0.166, 7.416], [5.343, 9.865, 10.907], [7.752, 3.458, 7.981], [4.457, 2.064, 10.172], [6.967, 2.526, 9.067], [8.735, 6.863, 11.602], [8.625, 1.519, 11.659], [7.122, 0.737, 6.889], [2.515, 6.272, 5.786], [0.587, 4.054, 7.409], [3.469, 2.967, 11.059], [2.154, 3.933, 14.662], [3.5, 5.528, 9.807], [2.121, 0.061, 5.485], [1.067, 1.28, 5.821], [1.244, 7.604, 12.088], [4.037, 5.784, 5.309], [10.129, 0.573, 5.486], [1.479, 10.131, 9.758], [3.575, 5.255, 8.238], [0.416, 9.106, 6.91], [10.011, 4.832, 14.252], [7.108, 8.424, 6.49], [2.605, 7.36, 11.247], [5.492, 5.781, 6.123], [1.964, 9.177, 6.36], [6.657, 9.45, 10.046], [5.57, 3.123, 9.638], [1.657, 3.068, 8.126], [7.347, 8.009, 8.049], [0.291, 6.248, 14.648], [8.123, 7.108, 10.134], [6.373, 9.893, 6.33], [8.422, 9.644, 15.03], [1.143, 3.762, 12.148], [0.857, 0.007, 11.215], [0.985, 2.749, 5.112], [1.237, 5.369, 5.238], [7.96, 2.168, 10.303], [6.233, 7.219, 5.857], [6.572, 4.59, 5.797], [0.334, 4.105, 5.809], [5.865, 8.236, 14.592], [9.519, 6.022, 18.197], [2.512, 7.552, 22.016], [0.749, 2.619, 23.831], [4.261, 6.439, 22.303], [6.006, 5.032, 21.817], [0.855, 6.12, 20.013], [2.436, 0.903, 17.949], [7.765, -0.188, 23.768], [6.047, 0.082, 19.643], [4.257, 2.623, 23.83], [0.755, -0.19, 23.774], [4.254, 1.188, 22.305], [4.398, 3.813, 19.296], [0.761, 6.436, 22.31], [5.945, 6.846, 16.09], [7.753, 2.622, 23.827], [4.374, 3.047, 16.297], [7.852, 7.648, 16.606], [7.633, 6.359, 20.241], [5.732, 0.759, 14.832], [9.503, 3.772, 23.404], [7.572, 3.326, 15.458], [6.08, 4.963, 19.733], [2.499, -0.224, 21.82], [8.096, 7.434, 18.656], [4.25, 6.228, 20.204], [9.404, -0.179, 19.612], [2.503, 3.771, 23.405], [4.01, 7.535, 18.628], [6.005, 2.303, 22.01], [0.7, 7.214, 18.085], [4.253, 5.063, 23.771], [0.751, 1.185, 22.302], [4.267, 7.871, 23.831], [2.379, 4.711, 19.734], [9.924, 3.397, 17.909], [6.006, 3.773, 23.399], [7.76, 7.872, 23.829], [6.011, 7.556, 22.008], [2.82, 4.734, 16.238], [0.764, 0.565, 20.185], [9.504, 5.032, 21.824], [9.645, 4.475, 19.566], [1.114, 6.114, 16.05], [9.514, 9.024, 23.4], [9.514, 7.553, 22.016], [6.905, 5.888, 14.447], [0.866, 3.55, 20.097], [4.446, 9.223, 19.597], [0.766, 7.868, 23.837], [10.35, 8.47, 16.726], [4.06, 2.196, 18.131], [6.826, 9.995, 13.882], [7.756, 1.188, 22.298], [6.014, 9.021, 23.4], [4.098, 1.16, 20.109], [2.25, 3.453, 17.779], [6.008, -0.221, 21.817], [7.752, 5.064, 23.776], [7.761, 6.439, 22.304], [4.257, -0.188, 23.773], [2.502, 2.3, 22.019], [9.509, -0.222, 21.813], [2.497, 5.027, 21.821], [7.392, 9.262, 19.037], [7.793, 0.992, 20.221], [7.659, 3.859, 19.52], [6.151, 3.442, 13.152], [0.755, 5.06, 23.781], [2.512, 9.021, 23.405], [9.817, 8.375, 19.274], [9.503, 2.306, 22.011], [0.538, 3.088, 13.898], [3.196, 7.839, 14.915], [9.832, 0.633, 17.904], [5.785, 1.228, 18.046], [4.503, 8.083, 16.815], [1.702, 1.257, 11.827], [7.937, 4.262, 13.672], [4.436, 5.642, 15.652], [0.685, 1.987, 17.363], [2.135, 8.515, 18.818], [1.415, 6.912, 13.588], [6.199, 7.075, 12.976], [2.605, 6.059, 18.064], [2.557, -0.22, 19.696], [5.754, 2.696, 14.914], [9.172, 2.672, 12.771], [0.414, 1.821, 15.383], [8.149, 5.43, 12.065], [7.874, 2.235, 17.505], [5.217, 0.961, 11.083], [6.056, 6.385, 18.174]]}, "run_times": ["melt and quench of 2 cells with the learned potential PET-MAD, 64 runs (165 atoms): 2,189 to 5,012 s each on 4 vCPUs (AMD EPYC, Intel Xeon).", "r²SCAN relaxation, 127 runs (165 atoms): 136 to 1,533 s each on 16 vCPUs (AMD EPYC, Intel Xeon).", "HSE06 single point, 4 runs (165 atoms): 758 to 1,166 s each on 16 vCPUs (Intel Xeon)."]}